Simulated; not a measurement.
{"formula": "K2B2S7", "space_group": "C2/c", "property": "effective masses", "method": {"name": "r²SCAN without spin–orbit coupling or phonons, as the bare bands' conductivity masses, averaged over each edge's carriers at 300 K", "program": "The DFT code and BoltzTraP2 26.3.1", "known_error": "In our tests against HSE06 with spin–orbit coupling, r²SCAN's mean masses were 8% off for the electrons of 12 semiconductors and 13% off for the holes of nine, which were mostly too light."}, "notes": ["A carrier's mass is the harmonic mean over directions.", "The distance to the next band is the least at one k-point, among the states within 0.1 eV of the edge.", "Coordinates of k are in the reciprocal axes of the conventional cell.", "The remaining notes are on the crystal's structure and ground state.", "The gap in r²SCAN is typically 20 to 30% too narrow, by our tests."], "structure": {"cell": {"a": 14.943, "b": 6.846, "c": 11.811, "beta": 123.06}, "sites": [["K", "8f", 0.1012, 0.2307, 0.0228], ["B", "8f", 0.1164, 0.2756, 0.3512], ["S", "4e", 0, 0.4552, 0.25], ["S", "8f", 0.0773, 0.02, 0.2704], ["S", "8f", 0.1368, 0.2943, 0.5253], ["S", "8f", 0.2305, 0.3769, 0.3408]], "relaxed_in": "r²SCAN", "starting_structure": "a measured one from the Crystallography Open Database"}, "values": {"electron_mass_mₑ": 0.99, "electron_masses_by_direction_mₑ": {"at 13° from the normal to the bc plane": 0.37, "at 13° from c": 4.4, "along b": 12}, "electron_density_of_states_mass_mₑ": 3.2, "effective_density_of_conduction_states_at_300_K_per_cm3": 1.4e+20, "conduction_bottom_at": "near k = (1, 0.31, 0)", "distance_to_the_next_conduction_band_eV": 0.1, "hole_mass_mₑ": 2.9, "hole_masses_by_direction_mₑ": {"at 11° from c": 2.1, "along b": 2.7, "at 11° from the normal to the bc plane": 5.7}, "hole_density_of_states_mass_mₑ": 2.9, "effective_density_of_valence_states_at_300_K_per_cm3": 1.2e+20, "valence_top_at": "Γ", "distance_to_the_next_valence_band_eV": 0.04}, "ground_state": {"method": "r²SCAN", "program": "dft", "energy_above_hull_meV_per_atom": 0, "magnetic_order": "none"}, "run_times": {"this_property": ["r²SCAN single point with band energies, 6 runs (22 atoms, 24 k-points): from 10 s (bands at 35 k-points) to 38 s (bands at 265 k-points) on 16 vCPUs, summing to 2.6 min.", "r²SCAN single point with band energies (22 atoms, 24 k-points, bands at 1 k-point): 11 s on 4 vCPUs (AMD EPYC).", "BoltzTraP2, band interpolation and Boltzmann transport (22 atoms, 10 bands, 766 irreducible k-points): 24 s on 4 vCPUs (AMD EPYC).", "Together these used 43 vCPU-minutes."]}}